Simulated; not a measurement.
{"formula": "PtZn5", "space_group": "P-62m", "property": "electric field gradients and quadrupole couplings", "method": {"name": "r²SCAN", "program": "dft", "known_error": "These runs use's own PAW data, which differ from the ground state's."}, "notes": ["The gradients are for atoms at rest. Vzz is the tensor's principal value of largest size. A coupling is the size of eQVzz/h, for the isotope's tabulated quadrupole moment Q (Stone, IAEA, INDC(NDS)-0833, 2021). A site's number counts its element's sites in the structure's order.", "Spin–orbit coupling is left out, which can move the gradients at and beside Pt. In our tests it moved some heavy elements' by next to nothing, and Bi's in Bi₂Se₃ by over half.", "We haven't compared a gradient at Pt with measurement, so the known error doesn't cover it."], "caution": "Some of these results are doubtful; see the notes after them.", "values": {"sites": {"Pt": {"Vzz_1e21_V_per_m2": 2.26, "asymmetry": 0.0, "Vzz_axis": "along c"}, "Zn1": {"Vzz_1e21_V_per_m2": 1.62, "asymmetry": 0.0, "isotope": "67Zn", "quadrupole_coupling_size_MHz": 4.78, "highest_NQR_line_MHz": 1.43}, "Zn2": {"Vzz_1e21_V_per_m2": -2.17, "asymmetry": 0.26, "isotope": "67Zn", "quadrupole_coupling_size_MHz": 6.39, "highest_NQR_line_MHz": 1.89}}}, "structure": {"cell": {"a": 4.751, "c": 4.29}, "sites": [["Pt", "1a", 0, 0, 0], ["Zn", "2c", "1/3", "2/3", 0], ["Zn", "3g", 0.3346, 0, 0.5]], "relaxed_in": "r²SCAN", "starting_structure": "a calculated one from the Alexandria database"}, "ground_state": {"method": "r²SCAN", "program": "dft", "energy_above_hull_meV_per_atom": 31, "magnetic_order": "none"}, "notes_on_the_results": {"notes": ["At Pt, a coarser mesh of k-points changes the gradient by 7%.", "By Löwdin's projections in the DFT code, Pt's d orbitals hold 9.39 electrons, and dxy + dx²−y² − (dxz + dyz)/2 − dz² is 0.00, with z along the axis of Vzz. These counts move charge from anions to cations, so they compare only between sites with like neighbours, and to about 0.03 electron. A positive imbalance makes Vzz more positive, but uneven p orbitals, which aren't counted, often outweigh it.", "The gradient at Pt is what is left of large parts that cancel.", "At Zn1 and Zn2, a coarser mesh of k-points may change the gradient by up to a quarter, or by 0.04 × 10²¹ V/m² where it is small."]}, "run_times": {"this_property": ["r²SCAN single point with electric field gradients (6 atoms, 5,491 k-points): 65 s on 4 vCPUs (Intel Xeon).", "r²SCAN single point with electric field gradients on a coarser k-mesh as a check (6 atoms, 2,940 k-points): 27 s on 4 vCPUs (Intel Xeon).", "r²SCAN single point (6 atoms, 1,452 k-points): 22 s on 4 vCPUs (AMD EPYC).", "Together these used 7.6 vCPU-minutes."]}}